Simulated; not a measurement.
{"formula": "YN", "space_group": "Fm-3m", "property": "point defect", "of": {"defect": "C on N's site"}, "method": {"name": "HSE06 supercell at one k-point, with the atoms held where r²SCAN left them after a search in PBEsol, and corrected for its size", "program": "VASP 6.6.1, with our DFT code for the band gap and the permittivities, and pydefect 0.10.1 for the correction", "known_error": "Only two deep acceptors' levels were checked, which were 0.06 and 0.13 eV deeper than measured."}, "notes": ["Charges from +1 to −1 were calculated, in a supercell of 54 atoms whose images lie 10.4 Å apart. There, at one mean-value k-point, away from Γ, VASP relaxed seven defect structures with PBEsol, and then, with r²SCAN, the best at each charge that the defect held. A relaxation stops, often at its first step in the second functional, once it is predicted to gain under 4 meV more in the first or 8 meV in the second, and that gain is counted. One that runs out of steps may have up to 50 meV left. The size correction (after Kumagai and Oba) uses a static permittivity of 79.", "Each charge's spin was chosen in PBEsol, at a k-point that splits degenerate levels, so a higher one may be the true one. Only the nearest neighbours are listed, so longer bonds may be left out."], "structure": {"cell": {"a": 4.896}, "sites": [["Y", "4a", 0, 0, 0], ["N", "4b", 0.5, 0.5, 0.5]], "relaxed_in": "r²SCAN", "starting_structure": "a measured one from the Crystallography Open Database"}, "values": {"host_band_gap_eV": 1.1, "stable_charges": [1, 0, -1], "transition_levels": [{"charges": "+1/0", "above_valence_band_eV": 0.25, "below_conduction_band_eV": 0.84}, {"charges": "0/-1", "above_valence_band_eV": 0.69, "below_conduction_band_eV": 0.41}]}, "ground_state": {"method": "r²SCAN", "program": "our DFT code", "energy_above_hull_meV_per_atom": 0, "magnetic_order": "none"}, "notes_on_the_results": {"notes": ["VASP then ran HSE06 on four of the defect's structures and on the perfect cell, with the atoms held. Those are the states that were stable in r²SCAN or might become so, and the hybrid hasn't tested any other charge. The valence-band top is the perfect cell's highest level, moved by r²SCAN's step from its k-point to the true top, and the gap of 1.1 eV is HSE06's by our DFT code.", "As the Fermi level rises through the gap, the defect's charge goes from +1 to 0, then −1. (+1/0) lies 0.25 eV above the valence-band top and 0.84 eV below the conduction-band bottom. (0/−1) lies 0.69 eV above the valence-band top and 0.41 eV below the conduction-band bottom.", "Counting from the valence-band top, the study from r²SCAN's energies, in the same gap, has (0/−1) at 0.75 eV.", "At a charge of −1, it has 6 Y at 2.44 Å, where N had 6 Y at 2.45 Å. At a charge of 0, with one unpaired electron and 49% of the atoms' spin on one C, it has 6 Y at 2.47 to 2.50 Å, where N had 6 Y at 2.45 Å. At a charge of +1, with two unpaired electrons and 47% of the atoms' spin on one C, it has 6 Y at 2.53 Å, where N had 6 Y at 2.45 Å.", "The remaining notes are on the crystal's structure and ground state.", "At its size, the gap in r²SCAN is typically 20 to 40% too narrow, by our tests, and can be under half the real one."]}, "run_times": {"this_property": ["Our DFT code, r²SCAN single point (2 atoms, 7×7×7 k-mesh): 4 s on 4 vCPUs (AMD EPYC).", "Our DFT code, HSE06 single point (2 atoms, 8×8×8 k-mesh): 4 s on 16 vCPUs (AMD EPYC).", "Our DFT code, r²SCAN single point with band energies (2 atoms, 9×9×9 k-mesh, bands at 4 k-points): 7 s on 4 vCPUs (Intel Xeon).", "Our DFT code, r²SCAN DFPT Γ-point phonons, permittivity and Born charges with their ground state (2 atoms, 9×9×9 k-mesh, 15×15×15 k-mesh for the density and further k-points of its own for the field's response): 22 s on 4 vCPUs (Intel Xeon).", "pydefect, finite-size charge corrections, 13 runs: 2 to 3 s each on 4 vCPUs, summing to 29 s.", "Its runs, timed or not, include those on the perfect crystal, and the semilocal search for the defect's structures."]}}